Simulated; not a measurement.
{"formula": "AcNiPuS4", "space_group": "P-1", "property": "band gap", "method": {"name": "HSE06, without phonons or spin–orbit coupling", "program": "dft", "known_error": "We have no test on such magnets, and in our tests on four magnetic dioxides of actinides HSE06 missed the measured gap by 0.3 eV on average."}, "notes": ["Whether the gap is direct is judged in the zone of the magnetic cell, which is twice as large as the crystal's primitive cell and folds its bands.", "HSE06 can open a false gap in a magnetic chalcogenide, pnictide or intermetallic compound of V, Cr, Fe, Co or Ni that is really a metal, or make a real gap far too wide: in one of our tests three times the measured one.", "Spin–orbit coupling, which is left out, splits a partly filled f shell, and may change this gap markedly.", "The remaining notes are on the crystal's structure and ground state.", "A partly filled 5f shell has several states in r²SCAN, and a calculation can end in one that is up to 0.1 eV per atom above the lowest, with another gap and another ranking of the magnetic orders. An order of the 5f electrons can distort a crystal far more here than it really does: in our tests it strained a cubic one by 3.5%.", "r²SCAN puts the filled 5f levels of plutonium too high and the empty ones too low, so the real gap may be much wider than r²SCAN's.", "r²SCAN can choose the wrong magnetic order, or give one to a crystal that really has none."], "caution": "The crystal's structure or ground state is in some doubt; see the notes after the results.", "values": {"band_gap_eV": 1.16, "gap_type": "indirect", "least_direct_gap_eV": 1.31, "band_gap_with_spin_orbit_eV": null}, "structure": {"cell": {"a": 6.243, "b": 6.446, "c": 8.177, "alpha": 71.98, "beta": 89.82, "gamma": 87.17}, "sites": [["Ni", "2i", 0.2491, 0.2433, 0.1787], ["Ac", "2i", 0.2492, 0.7453, 0.5628], ["Pu", "2i", 0.2825, 0.763, 0.0566], ["S", "2i", 0.0001, 0.0019, 0.7724], ["S", "2i", 0.2452, 0.424, 0.372], ["S", "2i", 0.2657, 0.4308, 0.905], ["S", "2i", 0.4882, 0.0157, 0.7547]], "relaxed_in": "r²SCAN", "starting_structure": "a calculated one from the Alexandria database"}, "ground_state": {"method": "r²SCAN", "program": "dft", "energy_above_hull_meV_per_atom": 70, "band_gap_eV": 0.19, "band_gap_with_spin_orbit_eV": 0.25, "magnetic_order": "antiferromagnetic"}, "notes_on_the_results": {"notes": ["HSE06 with spin–orbit coupling isn't set up here for magnets. The change that the coupling makes in r²SCAN would leave a gap of 1.22 eV, but what it does to this partly filled shell there needn't hold in HSE06.", "The remaining notes are on the crystal's structure and ground state.", "The crystal's relaxation began in space group P2_1/m with 14 atoms in the primitive cell, and didn't keep that symmetry.", "The ground state's moments on plutonium are the spins alone, without the orbital moments that spin–orbit coupling brings. The real moments on plutonium, and their order, may be quite different, or they may vanish.", "The ground state's band edges weren't searched for again with spin–orbit coupling, so its gap with that may be too wide."]}, "run_times": {"this_property": ["HSE06 single point with band energies, 2 runs (28 atoms, 8 k-points, bands at 3 k-points, spin-polarised): 31 to 32 min each on 32 vCPUs (Intel Xeon).", "PBEsol+U single point, with its SCF unconverged, 2 runs (28 atoms, 6 k-points, spin-polarised): 7.3 to 16 min each on 4 vCPUs (Intel Xeon).", "PBEsol+U single point (28 atoms, 6 k-points, spin-polarised): 3.0 min on 16 vCPUs (Intel Xeon).", "PBEsol+U single point (28 atoms, 6 k-points, spin-polarised): 70 s on 4 vCPUs (Intel Xeon).", "PBEsol+U search for the lowest filling of the orbitals (28 atoms, 6 k-points, spin-polarised, light settings): 19 min on 4 vCPUs (Intel Xeon).", "Together these used 38 vCPU-hours."]}}